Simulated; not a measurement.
{"formula": "ZnS", "space_group": "P6_3mc", "property": "point defect", "of": {"defect": "interstitial Zn"}, "method": {"name": "r²SCAN supercell at one k-point, searched from several starting structures in PBEsol, corrected for its size, and set against HSE06's band edges, with the energies of the states that are stable or nearly so from a larger supercell of 96 atoms", "program": "VASP 6.6.1, with our DFT code for the band edges and the permittivity, and pydefect 0.10.1 for the correction", "known_error": "This sort of defect wasn't checked systematically, but donors' levels deeper than 0.1 eV were 0.4 eV from measured ones on average, and anion vacancies' 0.6 eV; formation energies were 0.5 eV off for Schottky and Frenkel pairs, nearly all in halides, and a like calculation of neutral oxygen vacancies was 0.8 eV off; those tests had no larger supercell."}, "notes": ["Charges from +2 to 0 were calculated, in a supercell of 48 atoms whose images lie 9.8 Å apart. There, at one mean-value k-point, away from Γ, VASP relaxed nine defect structures with PBEsol, and then, with r²SCAN, the best at each charge that the defect held. A relaxation stops, often at its first step in the second functional, once it is predicted to gain under 4 meV more in the first or 8 meV in the second, and that gain is counted. One that runs out of steps may have up to 50 meV left. The size correction (after Kumagai and Oba) uses a static permittivity of 8.2 to 8.8 by axis.", "Each charge's spin was chosen at a k-point that splits degenerate levels, and in PBEsol unless another came close there, so a higher one may be the true one. Only the nearest neighbours are listed, so longer bonds may be left out. HSE06 often makes so wide a gap too narrow, by a few tenths of an eV or, in the widest, by over 2 eV, so levels may lie further from one edge or both than is given, and one just inside the true gap may be missed. The edges' error also passes into the formation energies of charged states, and of those with a shallow or localised carrier.", "The remaining notes are on the crystal's structure and ground state.", "The gap in r²SCAN is typically 20 to 30% too narrow, by our tests."], "caution": "Some of these results are doubtful; see the notes after them.", "structure": {"cell": {"a": 3.806, "c": 6.245}, "sites": [["Zn", "2b", "1/3", "2/3", 0], ["S", "2b", "1/3", "2/3", 0.3743]], "relaxed_in": "r²SCAN", "starting_structure": "a measured one from the Crystallography Open Database"}, "values": {"host_band_gap_eV": 3.44, "stable_charges": [2, 1, 0], "further_charges_may_be_stable": true, "transition_levels": [{"charges": "+2/+1", "above_valence_band_eV": 1.89, "below_conduction_band_eV": 1.54}, {"charges": "+1/0", "above_valence_band_eV": 2.38, "below_conduction_band_eV": 1.05}], "formation_energy_with_fermi_level_at_valence_band_top_eV": {"+2": -0.87, "+1": 1.02, "0": 3.41}, "formation_energy_with_fermi_level_in_mid_gap_eV": 2.57, "growth_for_these_energies": {"favours_the_defect": "most", "chemical_potentials_from_elements_at_0_K_eV": {"Zn": 0.0}, "in_equilibrium_with": ["elemental Zn"]}, "opposite_growth": {"chemical_potentials_from_elements_at_0_K_eV": {"Zn": -1.96}, "in_equilibrium_with": ["elemental S"], "adds_to_formation_energy_eV": 1.96}, "unpaired_electrons": {"+2": 0, "+1": 1, "0": 0}, "capture_of_a_carrier": {"charge_before": 1, "captures": "hole", "zero_phonon_line_eV": 1.89, "relaxation_energy_eV": 0.53, "mean_phonon_energy_meV": 33, "huang_rhys_factor": 16.1, "classical_barrier_to_nonradiative_capture_eV": 0.87, "emission_peak_if_radiative_eV": 1.36, "emission_width_at_300_K_eV": 0.42}}, "ground_state": {"method": "r²SCAN", "program": "our DFT code", "energy_above_hull_meV_per_atom": 0, "magnetic_order": "none"}, "notes_on_the_results": {"notes": ["Aligned by the mean electrostatic potential, HSE06's valence-band top lies 0.46 eV below r²SCAN's, and its conduction-band bottom 0.20 eV above r²SCAN's, whose gap is 2.78 eV with the supercell's settings. Unless it is said below, a deep level stays put while those edges move, so its depth changes by that edge's shift.", "With r²SCAN, VASP also relaxed the states that are stable or nearly so in a larger supercell, of 96 atoms whose images lie 12.5 Å apart, and corrected them likewise. That changed their energies by +0.04 eV at +2, −0.04 eV at +1 and −0.03 eV at 0. The results include those changes, while the structures, the relaxation that follows a capture and any other state's energy are the first cell's. Counting from the valence-band top, the first cell alone gave (+2/+1) at 1.97 eV; (+1/0) at 2.38 eV.", "At a charge of +2, it has 3 S at 2.40 Å and 3 Zn at 2.71 Å. At a charge of +1, with one unpaired electron and 44% of the atoms' spin on one Zn, it has 3 S at 2.48 Å and 6 Zn at 2.63 to 2.96 Å. At a charge of 0, it has 6 Zn at 2.52 to 2.93 Å and 3 S at 2.59 Å.", "At a charge of +1 the defect can capture a hole from the valence-band top, which frees 1.89 eV. The atoms then move, by 2.4 amu^½ Å in mass-weighted distance, and give 0.53 eV to phonons, so the emission peaks at 1.36 eV. Of that relaxation, 0.19 eV is the correction for the cell's size, mostly for the ions' polarisation beyond it. The motion and its forces are only those within the cell. By the forces that set off that motion, the phonons' mean energy is 33 meV, and so the Huang–Rhys factor is 16. That makes the band 0.31 eV wide at half its height in the cold, and 0.42 eV at 300 K. The two states' parabolas cross 0.87 eV up, which is the classical barrier to capture without light. Any error in HSE06's gap passes into these energies. Stiff modes rule the phonons' mean energy, so the Huang–Rhys factor is a lower bound. In our tests in GaN, this method's emission peaks were 0.15 to 0.9 eV too low.", "No run was made at a negative charge, since the search stops where PBEsol shows no level of the defect's own for more electrons, so such a state isn't ruled out.", "With the Fermi level less than 0.44 eV above the valence-band top its energy is below zero, so it would form until it had pushed the Fermi level back.", "Another form of this crystal is 3 meV per atom lower, so this one may be unstable to a distortion that this supercell can't hold."]}, "run_times": {"this_property": ["Our DFT code, r²SCAN single point (4 atoms, 144 k-points): 4 s on 4 vCPUs (Intel Xeon 6975P-C).", "Our DFT code, HSE06 single point (4 atoms, 144 k-points): 5 s on 16 vCPUs (AMD EPYC).", "Our DFT code, r²SCAN single point with band energies (4 atoms, 320 k-points, bands at 4 k-points): 2 s on 4 vCPUs (AMD EPYC 9R45).", "Our DFT code, r²SCAN DFPT Γ-point phonons, permittivity and Born charges with their ground state (4 atoms, 245 k-points, further k-points of its own for the field's response): 39 s on 4 vCPUs (Intel Xeon Platinum 8488C).", "pydefect, finite-size charge corrections, 12 runs: 2 to 3 s each on 4 vCPUs (AMD EPYC), summing to 30 s.", "Its runs, timed or not, include those on the perfect crystal, and any on an element, but not those behind its hull of competing phases."]}}